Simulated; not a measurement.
{"formula": "YCrFeSi2", "space_group": "I-4m2", "property": "Bader charges", "method": {"name": "r²SCAN, with Bader's analysis of the density", "program": "our DFT code", "known_error": "In our tests on over 100 crystals, our DFT code's and VASP's mean charges of an element differed by 0.01 e in the median, and by about 0.3 e at most, in perchlorates, where our DFT code's match a calculation with all the electrons."}, "notes": ["A Bader charge is not an oxidation state: in a salt it's usually smaller, and in an alloy it also counts how the atoms share the space.", "Our own script averages the atoms' charges, and gives any maximum of the density on a bond between two like atoms of a non-metal or metalloid to those atoms.", "Electrons between the atoms, as in an electride, count as an atom's unless the density has a maximum there.", "The remaining notes are on the crystal's structure and ground state.", "r²SCAN puts the magnetic metals Cr, Fe and Co too low in energy beside many of their compounds, so one that has been made can seem unstable, most of all where that element is among its competing phases.", "r²SCAN can give a metal moments that are too large, or that the real one lacks, and can choose the wrong order."], "caution": "The crystal's structure or ground state is in some doubt; see the notes after the results.", "structure": {"cell": {"a": 3.902, "c": 10.409}, "sites": [["Y", "2a", 0, 0, 0], ["Cr", "2c", 0, 0.5, 0.25], ["Fe", "2d", 0, 0.5, 0.75], ["Si", "4e", 0, 0, 0.3818]], "relaxed_in": "r²SCAN", "starting_structure": "a calculated one from the Alexandria database"}, "values": {"mean_charges_e": {"Y": 1.69, "Cr": 0.46, "Fe": -0.18, "Si": -0.99}, "mean_basin_volumes_Å3": {"Y": 14.6, "Cr": 12.4, "Fe": 14.1, "Si": 19.1}}, "ground_state": {"method": "r²SCAN", "program": "our DFT code", "energy_above_hull_meV_per_atom": 30, "magnetic_order": "antiferromagnetic"}, "notes_on_the_results": {"notes": ["The remaining notes are on the crystal's structure and ground state.", "Another structure of this formula, one from our own calculations in space group P4/nmm, lies 10 meV per atom below the crystal."]}, "run_times": {"this_property": ["Our DFT code, r²SCAN single point with Bader charges (20 atoms, 294 k-points, spin-polarised): 93 s on 16 vCPUs (AMD EPYC)."]}}